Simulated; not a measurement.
{"material": "amorphous SiO₂/largely crystalline HfO₂ with an oxide layer of 50% Ce and 50% Zr", "family": "dipole layers between amorphous silica and largely crystalline hafnia", "design": {"dopant": "Ce", "codopant": "Zr", "share": 50}, "added_cations_1e14_per_cm2": {"Ce": 3.63, "Zr": 3.63}, "method": "Learned potentials made this structure. NEP89 quenched the two films, and PET-MAD relaxed them, and then, with every mass set to 25 u, melted the middle of the stack at 5000 K, held it at 3200 K for 4.5 ps, cooled it to 1400 K in 9 ps and then to 100 K, and relaxed it. r²SCAN at 500 eV (PAW, Γ point, dipole correction) then relaxed it for up to 12 steps, towards 0.12 eV/Å. Atoms tagged 0 stayed where the potentials put them, and those tagged 2 moved as one body. The undoped stacks' and crystalline oxides' values were calculated beforehand in the DFT code, with the same PAW files. A threshold shift is the vacuum step of a blank, which is the same stack with a layer of HfO₂, less this stack's.", "check_against_measurements": "This method missed its check: for six elements, differences between mean shifts were 0.32 V off, where 0.25 was allowed and predicting no change gives 0.44. That supports a large change's direction, and not its size. The other quantities are unchecked. No measured shift was compared for Ce. No measured shift was compared for Zr.", "limits": "There is no silicon channel, gate metal or fixed charge, and the layer was put at the interface by hand. The potentials have no explicit long-range electrostatics. PET-MAD's energies favour large dipoles more than r²SCAN's do, so it probably exaggerates differences between layers. The slab's free faces can set its gap. The melt's height is fixed by an assumed volume for each oxide, which the added thickness mostly repeats.", "note": "This is one small glass. Its step scatters from glass to glass by 0.6 to 1.2 V, depending on the layer, so only the mean of many is a prediction. A state's shares are as the DFT code divides it among the atoms, and another division would give other shares.", "zero_of_the_shifts": "The blank only adds HfO₂ to HfO₂, which should shift nothing, yet its vacuum step lies 0.26 ± 0.05 V from that of the stack with no layer, for an unknown cause. So the zero of these shifts is unsure by about that much, and those from the blank were mostly more negative than the measured ones.", "threshold_shift_of_all_cells_V": {"mean": -0.404, "standard_error": 0.06, "cells": 124, "mean_from_the_stack_with_no_layer": -0.144}, "r2SCAN": {"vacuum_step_hafnia_less_silica_eV": -0.427, "slab_gap_eV": 0.628, "highest_filled_state_shares": {"Si": 0.0, "O": 0.95, "Hf": 0.05, "Ce": 0.0, "Zr": 0.0}, "lowest_empty_state_shares": {"Si": 0.0, "O": 0.04, "Hf": 0.0, "Ce": 0.95, "Zr": 0.0}, "threshold_shift_V": -1.189, "largest_force_left_eV_per_angstrom": 0.108, "dopants": {"Ce": {"effective_coordination_number": 5.17, "oxygen_bond_angstrom": 2.258, "share_of_its_oxygens_on_Si": 0.48, "share_of_its_oxygens_on_Hf": 0.29}, "Zr": {"effective_coordination_number": 4.86, "oxygen_bond_angstrom": 2.049, "share_of_its_oxygens_on_Si": 0.32, "share_of_its_oxygens_on_Hf": 0.37}}, "Si_O_Si_bridges": 41, "oxygens_on_one_Si": 14, "O_O_bonds": 0}, "structure_from_the_learned_potentials": {"cell_angstrom": [10.5, 10.5, 29.0], "elements": "Si O Si O O O O O O Si O O O O Si Si O Si O Si O O O O Si O Si Si O O Si O O Si Si Si O O O Si O Si O O O Si Si Si Si O O O O O O O O O O O Si Si O O Si O O Si O O O O Hf O O O O O O O O O O O Hf Hf Hf O Hf O O O O O Hf Hf O O Hf O Hf O O O Hf O O O O Hf Hf O O Hf O O O O Hf Hf O O Hf Hf O O Hf O O Hf O O O Hf Hf O O O Hf O Hf O Hf O O Ce O Zr O O O O Zr Ce O O O O O O O O O Zr Zr Ce O Ce", "tags": "111010101100101011100001100001100000100110101101111001101110001000011100111121222112111212221112212122221211222122212111211211122111122112212222111111111111111111111111", "positions_angstrom": [[5.46, 8.336, 11.514], [0.02, 1.044, 10.348], [2.605, 9.052, 11.456], [9.895, 1.526, 6.059], [1.897, 1.765, 14.827], [2.95, 8.216, 5.336], [4.053, 8.784, 12.175], [3.954, 6.67, 8.761], [6.822, 1.512, 11.643], [4.034, 5.79, 15.736], [7.539, 0.433, 5.29], [5.524, 9.154, 5.261], [1.737, 7.656, 11.603], [8.316, 4.594, 7.702], [7.525, 0.029, 11.535], [4.426, 3.384, 8.584], [10.081, 1.023, 14.596], [7.23, 4.45, 8.852], [1.914, 2.609, 10.32], [0.412, 2.685, 6.601], [1.203, 8.597, 7.248], [1.874, 0.763, 8.226], [1.94, 2.366, 6.185], [7.147, 5.731, 9.841], [6.876, 5.764, 11.445], [10.326, 4.081, 6.036], [7.068, 9.426, 5.732], [8.041, 10.284, 8.331], [0.317, 2.795, 8.23], [5.433, 8.508, 9.902], [3.248, 3.079, 11.142], [9.375, 7.399, 7.282], [2.1, 6.208, 6.831], [9.219, 7.242, 5.664], [4.06, 9.236, 5.991], [2.875, 1.327, 7.036], [6.38, 5.178, 18.488], [3.12, 4.274, 8.256], [8.546, 5.795, 5.339], [7.513, 2.942, 11.304], [6.526, 4.165, 11.872], [1.636, 7.568, 6.058], [0.15, 5.806, 11.55], [5.764, 4.244, 8.231], [7.662, 3.162, 9.731], [8.645, 0.271, 14.418], [8.265, 1.59, 6.167], [4.117, 8.28, 8.992], [0.727, 6.872, 10.509], [4.513, 2.958, 10.133], [7.826, 10.239, 9.953], [0.289, 7.352, 5.131], [3.415, 0.221, 5.992], [3.361, 2.111, 12.392], [2.92, 9.033, 9.835], [9.588, 9.929, 7.995], [4.878, 1.843, 14.74], [6.58, 9.343, 12.084], [8.695, 0.125, 12.701], [7.849, 1.303, 7.746], [10.303, 8.498, 8.045], [2.657, 5.803, 8.305], [1.506, 6.018, 9.385], [7.112, 9.356, 7.364], [8.732, 4.411, 6.158], [4.313, 8.902, 7.542], [8.168, 8.371, 5.13], [0.996, 1.733, 9.265], [1.977, 10.312, 12.232], [10.431, 7.995, 9.618], [4.19, 2.051, 7.682], [7.878, 3.098, 5.665], [2.744, 7.557, 19.798], [7.313, 10.309, 17.46], [0.751, 3.721, 13.139], [0.738, 8.345, 19.934], [0.814, 4.218, 23.869], [0.731, 0.475, 20.142], [4.315, 4.218, 23.869], [0.815, 9.467, 23.87], [9.567, 1.809, 21.86], [4.182, 0.594, 20.118], [8.266, 3.063, 18.796], [7.815, 9.466, 23.869], [8.24, 4.689, 17.419], [7.684, 1.712, 17.116], [5.986, 6.806, 19.75], [4.316, 9.467, 23.869], [1.638, 4.537, 18.716], [6.066, 9.784, 22.05], [6.064, 1.811, 21.86], [9.566, 9.784, 22.049], [1.777, 1.06, 17.735], [4.636, 8.405, 19.806], [2.475, 1.556, 19.623], [2.564, 8.316, 23.44], [4.312, 7.027, 23.807], [0.137, 6.032, 14.326], [9.566, 3.067, 23.442], [4.065, 4.54, 16.764], [4.316, 5.652, 22.339], [7.818, 4.218, 23.87], [7.818, 7.025, 23.81], [4.317, 1.777, 23.816], [5.159, 3.655, 18.143], [2.565, 4.536, 22.051], [1.13, 8.685, 16.533], [4.441, 5.158, 14.284], [9.566, 4.531, 22.047], [6.066, 3.067, 23.443], [9.566, 8.316, 23.44], [4.72, 9.899, 17.295], [0.816, 7.025, 23.813], [4.317, 0.405, 22.344], [2.56, 7.062, 21.856], [4.184, 5.896, 20.166], [0.816, 1.776, 23.815], [1.248, 3.974, 16.85], [9.435, 1.762, 19.757], [0.663, 9.714, 18.351], [2.567, 1.814, 21.861], [7.555, 1.326, 15.031], [9.796, 6.926, 19.749], [2.566, 3.069, 23.444], [2.578, 9.181, 18.538], [0.925, 5.784, 20.278], [5.701, 10.167, 18.914], [6.067, 4.534, 22.051], [6.066, 7.06, 21.858], [7.918, 8.444, 16.906], [7.936, 6.214, 20.237], [7.932, 0.51, 20.185], [6.75, 8.2, 18.54], [7.817, 0.402, 22.342], [0.815, 5.654, 22.34], [0.738, 2.979, 19.592], [8.32, 6.485, 16.456], [7.816, 1.775, 23.812], [0.817, 0.404, 22.343], [8.18, 6.218, 12.209], [7.818, 5.651, 22.34], [9.569, 7.06, 21.858], [6.066, 8.317, 23.439], [2.567, 9.788, 22.052], [10.006, 5.493, 18.235], [0.441, 1.665, 12.452], [3.097, 4.626, 11.595], [3.386, 8.667, 16.589], [9.727, 0.93, 17.791], [8.51, 9.341, 15.159], [5.672, 6.768, 11.835], [7.865, 4.422, 14.314], [0.568, 2.132, 16.367], [2.127, 5.528, 13.197], [2.209, 6.507, 18.103], [5.87, 1.766, 18.258], [9.538, 8.311, 18.088], [4.742, 7.113, 16.343], [2.517, 6.384, 15.353], [8.941, 3.075, 12.053], [6.631, 3.509, 16.587], [3.332, 9.54, 14.863], [3.32, 3.337, 19.07], [3.352, 0.809, 14.016], [9.415, 4.927, 13.11], [0.472, 6.668, 16.37], [9.231, 3.178, 16.439], [6.099, 3.414, 14.372]]}, "structure_after_r2SCAN": {"cell_angstrom": [10.5, 10.5, 29.0], "elements": "Si O Si O O O O O O Si O O O O Si Si O Si O Si O O O O Si O Si Si O O Si O O Si Si Si O O O Si O Si O O O Si Si Si Si O O O O O O O O O O O Si Si O O Si O O Si O O O O Hf O O O O O O O O O O O Hf Hf Hf O Hf O O O O O Hf Hf O O Hf O Hf O O O Hf O O O O Hf Hf O O Hf O O O O Hf Hf O O Hf Hf O O Hf O O Hf O O O Hf Hf O O O Hf O Hf O Hf O O Ce O Zr O O O O Zr Ce O O O O O O O O O Zr Zr Ce O Ce", "tags": "111010101100101011100001100001100000100110101101111001101110001000011100111121222112111212221112212122221211222122212111211211122111122112212222111111111111111111111111", "positions_angstrom": [[5.453, 8.279, 11.495], [-0.001, 1.012, 10.31], [2.589, 8.967, 11.416], [9.895, 1.526, 6.059], [1.936, 1.602, 14.613], [2.95, 8.216, 5.336], [4.033, 8.712, 12.14], [3.954, 6.67, 8.761], [6.846, 1.453, 11.661], [4.178, 5.526, 15.545], [7.539, 0.433, 5.29], [5.524, 9.154, 5.261], [1.711, 7.584, 11.581], [8.316, 4.594, 7.702], [7.514, -0.044, 11.51], [4.426, 3.384, 8.584], [10.174, 0.743, 14.469], [7.234, 4.425, 8.852], [1.957, 2.481, 10.349], [0.412, 2.685, 6.601], [1.203, 8.597, 7.248], [1.874, 0.763, 8.226], [1.94, 2.366, 6.185], [7.181, 5.686, 9.868], [6.869, 5.698, 11.467], [10.326, 4.081, 6.036], [7.068, 9.426, 5.732], [8.041, 10.284, 8.331], [0.317, 2.795, 8.23], [5.438, 8.495, 9.891], [3.32, 2.96, 11.118], [9.375, 7.399, 7.282], [2.1, 6.208, 6.831], [9.219, 7.242, 5.664], [4.06, 9.236, 5.991], [2.875, 1.327, 7.036], [6.532, 4.862, 18.288], [3.12, 4.274, 8.256], [8.546, 5.795, 5.339], [7.534, 2.876, 11.261], [6.545, 4.087, 11.842], [1.636, 7.568, 6.058], [0.077, 5.737, 11.471], [5.764, 4.244, 8.231], [7.649, 3.103, 9.692], [8.737, -0.011, 14.29], [8.265, 1.59, 6.167], [4.125, 8.27, 8.981], [0.685, 6.828, 10.483], [4.566, 2.875, 10.096], [7.791, 10.196, 9.932], [0.289, 7.352, 5.131], [3.415, 0.221, 5.992], [3.565, 2.017, 12.362], [2.902, 8.99, 9.807], [9.588, 9.929, 7.995], [4.938, 1.568, 14.745], [6.546, 9.302, 12.088], [8.756, -0.039, 12.579], [7.849, 1.303, 7.746], [10.303, 8.498, 8.045], [2.657, 5.803, 8.305], [1.493, 6.001, 9.367], [7.112, 9.356, 7.364], [8.732, 4.411, 6.158], [4.313, 8.902, 7.542], [8.168, 8.371, 5.13], [0.991, 1.714, 9.254], [1.986, 10.249, 12.17], [10.418, 7.986, 9.613], [4.19, 2.051, 7.682], [7.878, 3.098, 5.665], [2.903, 7.263, 19.632], [7.505, 9.987, 17.291], [0.805, 3.605, 13.014], [0.889, 8.029, 19.746], [0.99, 3.878, 23.67], [0.903, 0.165, 19.955], [4.492, 3.879, 23.671], [0.991, 9.128, 23.671], [9.743, 1.469, 21.661], [4.372, 0.259, 19.932], [8.446, 2.768, 18.642], [7.992, 9.126, 23.67], [8.395, 4.387, 17.27], [7.846, 1.394, 16.977], [6.141, 6.471, 19.566], [4.493, 9.127, 23.671], [1.835, 4.217, 18.579], [6.242, 9.444, 21.851], [6.24, 1.471, 21.662], [9.743, 9.444, 21.85], [1.944, 0.748, 17.537], [4.8, 8.07, 19.614], [2.672, 1.202, 19.43], [2.741, 7.977, 23.242], [4.488, 6.687, 23.608], [0.234, 5.869, 14.215], [9.743, 2.727, 23.244], [4.294, 4.248, 16.533], [4.492, 5.312, 22.141], [7.994, 3.878, 23.672], [7.994, 6.686, 23.611], [4.493, 1.437, 23.618], [5.328, 3.328, 17.961], [2.742, 4.196, 21.852], [1.291, 8.405, 16.398], [4.556, 4.922, 14.076], [9.743, 4.191, 21.848], [6.242, 2.727, 23.244], [9.743, 7.976, 23.242], [4.932, 9.591, 17.162], [0.992, 6.685, 23.615], [4.493, 0.065, 22.145], [2.736, 6.723, 21.657], [4.332, 5.551, 19.941], [0.993, 1.436, 23.617], [1.442, 3.701, 16.7], [9.608, 1.457, 19.586], [0.792, 9.414, 18.194], [2.744, 1.474, 21.663], [7.647, 1.025, 14.902], [9.948, 6.612, 19.572], [2.742, 2.729, 23.246], [2.731, 8.924, 18.402], [1.099, 5.48, 20.08], [5.93, 9.86, 18.792], [6.243, 4.195, 21.853], [6.243, 6.72, 21.659], [8.044, 8.128, 16.729], [8.104, 5.863, 20.022], [8.095, 0.174, 19.967], [6.936, 7.873, 18.385], [7.993, 0.062, 22.144], [0.992, 5.314, 22.141], [0.91, 2.659, 19.379], [8.531, 6.182, 16.296], [7.992, 1.436, 23.613], [0.994, 0.064, 22.144], [8.138, 6.15, 12.291], [7.994, 5.311, 22.142], [9.745, 6.72, 21.659], [6.242, 7.977, 23.241], [2.743, 9.448, 21.854], [10.183, 5.181, 18.059], [0.443, 1.537, 12.425], [3.138, 4.526, 11.492], [3.557, 8.426, 16.483], [9.886, 0.634, 17.629], [8.636, 9.03, 14.964], [5.654, 6.71, 11.805], [7.943, 4.195, 14.264], [0.712, 1.881, 16.26], [2.16, 5.388, 13.094], [2.372, 6.23, 17.913], [6.066, 1.451, 18.124], [9.691, 7.994, 17.89], [4.889, 6.854, 16.132], [2.644, 6.088, 15.204], [8.971, 2.988, 11.988], [6.792, 3.177, 16.439], [3.385, 9.36, 14.782], [3.495, 2.982, 18.86], [3.428, 0.61, 13.913], [9.416, 4.823, 13.066], [0.612, 6.408, 16.3], [9.39, 2.889, 16.279], [6.142, 3.153, 14.289]]}, "run_times": ["melt and quench of 2 cells with the learned potential PET-MAD, 64 runs (168 atoms): 3,961 to 6,236 s each on 4 vCPUs (AMD EPYC, Intel Xeon).", "r²SCAN relaxation, 126 runs (168 atoms): 419 to 7,261 s each on 16 vCPUs (AMD EPYC, Intel Xeon).", "HSE06 single point, 4 runs (168 atoms): 572 to 2,660 s each on 16 vCPUs (AMD EPYC, Intel Xeon).", "r²SCAN relaxation, with no result as it passed its time limit: 21,604 s on 16 vCPUs (AMD EPYC)."]}